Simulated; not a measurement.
{"formula": "Cu5Ag4", "space_group": "I4/mmm", "property": "optical response and colour of a metal", "method": {"name": "r²SCAN", "program": "dft", "known_error": "In our tests on 21 metals, its reflectance near 633 nm missed the measured one by 4 percentage points in the median, but by 19 to 28 in copper, TiN and AuAl₂, and in an earlier test by 38 in VN."}, "notes": ["The spectrum is that of independent particles, without local fields or spin–orbit coupling. The free electrons' damping isn't calculated, but taken as 0.1 eV. The transitions between bands are smeared by 0.1 eV, and their lifetimes, which would smooth peaks and dips, are left out.", "A reflectance is a flat surface's at normal incidence, and the colour is that of its mirror reflection in daylight. They and ε are means over polarisations. The film is free-standing and has that mean ε, and the sunlight is AM1.5G. The sphere is far smaller than the wavelength, and a value for a range is a mean over photon energy.", "r²SCAN puts the filled d bands of Cu and Ag too high, so any transitions from them begin too low, in a true metal by some tenths of an eV.", "The lowest plasmon is taken as the first energy at which ε₁ rises through zero with an ε₂ under 2, or under 5 if that zero is sharp."], "values": {"unscreened_plasma_energy_of_free_electrons_eV": 8.73, "least_unscreened_plasma_energy_over_polarisations_eV": 8.43, "polarisation_of_plasmon_and_onset": "none, as they are those of the mean ε", "lowest_plasmon_eV": null, "interband_onset_eV": null, "reflectance_percent": {"450 nm": 68, "550 nm": 76, "633 nm": 84, "650 nm": 86}, "permittivity_at_633_nm": {"ε1": -14, "ε2": 5.5}, "interband_ε2": {"0.5 eV": 13, "0.75 eV": 5.8, "1 eV": 5.8, "1.25 eV": 4.8, "1.5 eV": 2.8, "2 eV": 4.7, "3 eV": 4.0, "5 eV": 4.7}, "plasmonic_quality_−ε1/ε2_at_633_nm": 2.6, "colour_CIELAB": {"L*": 90, "a*": 2, "b*": 7, "C*": 8}, "sunlight_absorbed_by_an_opaque_piece_percent": 15, "daylight_through_a_10_nm_film_percent": 44, "width_of_hyperbolic_range_eV": 0.0, "absorption_of_a_small_sphere_in_water_um2_per_um3": {"400 to 700 nm": 30, "700 to 1350 nm": 1.0}, "mean_interband_ε2_from_800_to_2500_nm": 5.6}, "structure": {"cell": {"a": 2.882, "c": 30.465}, "sites": [["Cu", "2a", 0, 0, 0], ["Cu", "4e", 0, 0, 0.0906], ["Cu", "4e", 0, 0, 0.4546], ["Ag", "4e", 0, 0, 0.2161], ["Ag", "4e", 0, 0, 0.3519]], "relaxed_in": "r²SCAN", "starting_structure": "a calculated one from the Open Quantum Materials Database"}, "ground_state": {"method": "r²SCAN", "program": "dft", "energy_above_hull_meV_per_atom": 47, "magnetic_order": "none"}, "notes_on_the_results": {"notes": ["The free electrons' plasma energy is 8.73 eV (8.9 across c and 8.4 along c). The mean ε₁ first rises through zero at 7.70 eV, but with an ε₂ of 2.3 that is too damped to count as a plasmon. With such a loss a zero counts only if its width is under a fifth of its energy, and this one's width is more than that energy. The mean ε has no plasmon up to 21 eV.", "Up to 8 eV, the mean ε₂ of the transitions between bands has local peaks of 5.3 at 2.3 eV and 5.6 at 4.4 eV. It is already over 1 at 0.3 eV, the lowest energy that is looked at, so no onset is given.", "At 633 nm, depending on the polarisation, it reflects 86% across c and 81% along c, a contrast of 5 points.", "Between 0.5 and 5 eV, a small sphere of it in water absorbs with its most prominent peak at 3.38 eV, where its cross-section for each volume is 91 μm² per μm³ and ε is −3.1 + 3.8i for the polarisation that absorbs most. The sphere's plasmon needs ε₁ near −3.5 and a small ε₂.", "From 7.56 eV to 8 eV, the highest that is looked at, ε₁ is negative for one polarisation and positive for another, and that is the widest of several such stretches. But to count as hyperbolic it has to be larger in size than ε₂ in both, and no such range is 0.05 eV wide. Within that stretch it comes nearest at 7.76 eV, where ε is −0.06 + 2.3i across c and 0.16 + 2.2i along c.", "The remaining notes are on the crystal's structure and ground state.", "The crystal's relaxation began in space group Immm with 9 atoms in the primitive cell, and ended within 0.03 Å of the higher symmetry of space group I4/mmm."]}, "run_times": {"this_property": ["r²SCAN single point with independent-particle optics (9 atoms, 484 k-points, 40 empty bands, k·p interpolation between the k-points): 33 min on 16 vCPUs (Intel Xeon)."]}}